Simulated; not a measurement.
{"formula": "Ba6Au3Br2", "space_group": "C2/m", "property": "electric field gradients and quadrupole couplings", "method": {"name": "r²SCAN", "program": "dft", "known_error": "These runs use's own PAW data, which differ from the ground state's."}, "notes": ["The gradients are for atoms at rest. Vzz is the tensor's principal value of largest size. A coupling is the size of eQVzz/h, for the isotope's tabulated quadrupole moment Q (Stone, IAEA, INDC(NDS)-0833, 2021). A site's number counts its element's sites in the structure's order.", "Spin–orbit coupling is left out, which can move the gradients at and beside Au. In our tests it moved some heavy elements' by next to nothing, and Bi's in Bi₂Se₃ by over half."], "caution": "Some of these results are doubtful; see the notes after them.", "values": {"sites": {"Ba1": {"Vzz_1e21_V_per_m2": -2.2, "asymmetry": 0.47, "isotope": "137Ba", "quadrupole_coupling_size_MHz": 12.6, "highest_NQR_line_MHz": 6.51}, "Ba2": {"Vzz_1e21_V_per_m2": -2.42, "asymmetry": 0.36, "isotope": "137Ba", "quadrupole_coupling_size_MHz": 13.8, "highest_NQR_line_MHz": 7.05}, "Au1": {"Vzz_1e21_V_per_m2": -4.11, "asymmetry": 0.67, "Vzz_axis": "towards a neighbouring Ba", "isotope": "197Au", "quadrupole_coupling_size_MHz": 54.4, "highest_NQR_line_MHz": 29.2}, "Au2": {"Vzz_1e21_V_per_m2": 3.18, "asymmetry": 0.63, "Vzz_axis": "at 71° to its shortest bond (to Ba)", "isotope": "197Au", "quadrupole_coupling_size_MHz": 42.0, "highest_NQR_line_MHz": 22.4}, "Br": {"Vzz_1e21_V_per_m2": -0.86, "asymmetry": 0.04, "isotope": "79Br", "quadrupole_coupling_size_MHz": 6.43, "highest_NQR_line_MHz": 3.22}}}, "structure": {"cell": {"a": 8.18, "b": 14.187, "c": 8.471, "beta": 108.98}, "sites": [["Ba", "4i", 0.2595, 0, 0.7765], ["Ba", "8j", 0.2438, 0.166, 0.2277], ["Au", "2a", 0, 0, 0], ["Au", "4g", 0, 0.3307, 0], ["Br", "4h", 0, 0.1658, 0.5]], "relaxed_in": "r²SCAN", "starting_structure": "a calculated one from the Alexandria database"}, "ground_state": {"method": "r²SCAN", "program": "dft", "energy_above_hull_meV_per_atom": 15, "magnetic_order": "none"}, "notes_on_the_results": {"notes": ["At Au1, a coarser mesh of k-points changes the gradient by 9%.", "At Au2, a coarser mesh of k-points changes the gradient by 8%.", "By Löwdin's projections in the DFT code, Au1's d orbitals hold 9.69 electrons, and dxy + dx²−y² − (dxz + dyz)/2 − dz² is 0.00, with z along the axis of Vzz; Au2's d orbitals hold 9.69 electrons, and dxy + dx²−y² − (dxz + dyz)/2 − dz² is 0.00, with z along the axis of Vzz. These counts move charge from anions to cations, so they compare only between sites with like neighbours, and to about 0.03 electron. A positive imbalance makes Vzz more positive, but uneven p orbitals, which aren't counted, often outweigh it.", "The gradient at Au1 and Au2 is less sure than the known error says. Those of linear gold(I) were 11 to 38% too small, and those of square-planar gold(III) up to 1.9 mm/s off, most of all where the measured one is near zero.", "At Ba1, Ba2 and Br, a coarser mesh of k-points may change the gradient by up to a quarter, or by 0.04 × 10²¹ V/m² where it is small."]}, "run_times": {"this_property": ["r²SCAN single point with electric field gradients (11 atoms, 448 k-points): 3.3 min on 4 vCPUs (Intel Xeon).", "r²SCAN single point with electric field gradients on a coarser k-mesh as a check (11 atoms, 200 k-points): 2.1 min on 4 vCPUs (Intel Xeon).", "r²SCAN single point (11 atoms, 200 k-points): 22 s on 16 vCPUs (Intel Xeon).", "Together these used 27 vCPU-minutes."]}}